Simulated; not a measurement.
{"formula": "PrSmCl3", "space_group": "C2/m", "property": "effective masses", "method": {"name": "r²SCAN+rVV10 without spin–orbit coupling or phonons, as the bare bands' conductivity masses, averaged over each edge's carriers at 300 K", "program": "Our DFT code and BoltzTraP2 26.3.1"}, "notes": ["A carrier's mass is the harmonic mean over directions.", "The distance to the next band is the least at one k-point, among the states within 0.1 eV of the edge.", "Real 4f levels, which are left out, can lie within the gap, and then take the place of a band edge.", "Coordinates of k are in the reciprocal axes of the conventional cell.", "The remaining notes are on the crystal's structure and ground state.", "Pr and Sm are calculated as trivalent, with their 4f electrons held in the core, so those moments and levels are left out. Their PAW files are pslibrary's, regenerated with an added f projector that was set by agreement with VASP.", "Sm's empty 4f level may really lie below the conduction band, and narrow the gap. Sm is really divalent in salts such as its diiodide, but is held trivalent here. This crystal's salt-forming anions can't take three electrons from each Sm, so it may really hold Sm²⁺, with another gap, volume and energy, or lie above a mixture that does."], "caution": "Some of these results are doubtful; see the notes after them.", "values": {"electron_mass_mₑ": 1.8, "electron_masses_by_direction_mₑ": {"along b": 1.1, "at 11° from c": 1.8, "at 11° from the normal to the bc plane": 7.3}, "electron_density_of_states_mass_mₑ": 4.4, "effective_density_of_conduction_states_at_300_K_per_cm3": 2.3e+20, "conduction_bottom_at": "near k = (0.72, 0.41, 0.06)", "distance_to_the_next_conduction_band_eV": 0.1, "hole_mass_mₑ": 2.4, "hole_masses_by_direction_mₑ": {"at 4° from a": 1.6, "along b": 1.8, "at 4° from the normal to the ab plane": 12}, "hole_density_of_states_mass_mₑ": 3.8, "effective_density_of_valence_states_at_300_K_per_cm3": 1.9e+20, "valence_top_at": "near k = (0, 0.37, 0.5)", "distance_to_the_next_valence_band_eV": 0.22}, "structure": {"cell": {"a": 15.293, "b": 3.977, "c": 10.394, "beta": 116.97}, "sites": [["Pr", "4i", 0.1395, 0, 0.2962], ["Sm", "4i", 0.4078, 0, 0.0535], ["Cl", "4i", 0.0544, 0, 0.7386], ["Cl", "4i", 0.2301, 0, 0.1141], ["Cl", "4i", 0.3469, 0, 0.4868]], "relaxed_in": "r²SCAN+rVV10", "starting_structure": "a calculated one from the Alexandria database"}, "ground_state": {"method": "r²SCAN+rVV10", "program": "our DFT code", "energy_above_hull_meV_per_atom": 1, "magnetic_order_without_4f_moments": "none"}, "notes_on_the_results": {"notes": ["HSE06 puts the conduction bottom at zone-boundary point k = (1, 0, −0.5), so the electrons' masses may differ from these.", "The gap of these bands, 0.64 eV, is well under HSE06's, 1.08, so their edges may be other states than the real ones, or have other shapes."], "on_the_method": {"known_error": "These bands' gap is far from HSE06's, which our tests don't cover, and a light band's mass can then be off by a factor of two or more."}}, "run_times": {"this_property": ["Our DFT code, r²SCAN+rVV10 single point with band energies, 5 runs (10 atoms, 96 k-points): from 15 s (bands at 64 k-points) to 33 s (bands at 320 k-points) on 16 vCPUs (Intel Xeon), summing to 1.9 min.", "Our DFT code, r²SCAN+rVV10 single point with band energies (10 atoms, 96 k-points, bands at 1 k-point): 16 s on 4 vCPUs (Intel Xeon).", "BoltzTraP2, band interpolation and Boltzmann transport (10 atoms, 4 bands, 555 irreducible k-points): 6 s on 4 vCPUs (AMD EPYC).", "Together these used 32 vCPU-minutes."]}}